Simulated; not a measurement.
{"formula": "BaSn3Sb2", "space_group": "C2/m", "property": "electric field gradients and quadrupole couplings", "method": {"name": "r²SCAN+rVV10", "program": "dft", "known_error": "In our tests on 74 crystals, 83 quadrupole couplings of various elements lay typically 10% from the measured ones, and within 25% four times in five, though small ones can be far off."}, "notes": ["The gradients are for atoms at rest. Vzz is the tensor's principal value of largest size. A coupling is the size of eQVzz/h, for the isotope's tabulated quadrupole moment Q (Stone, IAEA, INDC(NDS)-0833, 2021). A site's number counts its element's sites in the structure's order.", "Spin–orbit coupling is left out, which can move the gradients at and beside Sn and Sb. In our tests it moved some heavy elements' by next to nothing, and Bi's in Bi₂Se₃ by over half."], "caution": "Some of these results are doubtful; see the notes after them.", "values": {"sites": {"Ba": {"Vzz_1e21_V_per_m2": 2.24, "asymmetry": 0.49, "isotope": "137Ba", "quadrupole_coupling_size_MHz": 12.8, "highest_NQR_line_MHz": 6.65}, "Sn1": {"Vzz_1e21_V_per_m2": -6.59, "asymmetry": 0.23}, "Sn2": {"Vzz_1e21_V_per_m2": -12.0, "asymmetry": 0.67}, "Sn3": {"Vzz_1e21_V_per_m2": -3.46, "asymmetry": 0.19}, "Sb1": {"Vzz_1e21_V_per_m2": -5.91, "asymmetry": 0.03, "Vzz_axis": "at 55° to its shortest bond (to Sn)", "isotope": "121Sb", "quadrupole_coupling_size_MHz": 77.6, "highest_NQR_line_MHz": 23.3}, "Sb2": {"Vzz_1e21_V_per_m2": 7.78, "asymmetry": 0.83, "Vzz_axis": "at 16° to its shortest bond (to Sn)", "isotope": "121Sb", "quadrupole_coupling_size_MHz": 102, "highest_NQR_line_MHz": 27.8}}}, "structure": {"cell": {"a": 19.251, "b": 4.32, "c": 9.641, "beta": 106.97}, "sites": [["Ba", "4i", 0.1191, 0, 0.0776], ["Sn", "4i", 0.0576, 0, 0.4112], ["Sn", "4i", 0.2998, 0, 0.5866], ["Sn", "4i", 0.3623, 0, 0.3212], ["Sb", "4i", 0.2286, 0, 0.8313], ["Sb", "4i", 0.5131, 0, 0.7928]], "relaxed_in": "r²SCAN+rVV10", "starting_structure": "a calculated one from the Alexandria database"}, "ground_state": {"method": "r²SCAN+rVV10", "program": "dft", "energy_above_hull_meV_per_atom": 79, "magnetic_order": "none"}, "notes_on_the_results": {"notes": ["By Löwdin's projections, Sb1's p orbital along the axis of Vzz holds 1.20 electrons, and the two across it 1.15 each on average; Sb2's p orbital along the axis of Vzz holds 1.13 electrons, and the two across it 1.21 each on average. These counts move charge from anions to cations, so they compare only between sites with like neighbours, and to about 0.03 electron. In our tests an imbalance of under 0.2 electron followed the gradient poorly.", "At Ba, Sn1, Sn2 and Sn3, a coarser mesh of k-points may change the gradient by up to a quarter, or by 0.04 × 10²¹ V/m² where it is small.", "Where the asymmetry is near 1, Vzz's sign and axis say little.", "The remaining notes are on the crystal's structure and ground state.", "The crystal's relaxation moved far from the starting structure."]}, "run_times": {"this_property": ["r²SCAN+rVV10 single point with electric field gradients, 2 runs (12 atoms): 28 s (525 k-points) and 28 s (240 k-points) on 16 vCPUs.", "r²SCAN+rVV10 single point (12 atoms, 240 k-points): 15 s on 16 vCPUs (AMD EPYC).", "Together these used 19 vCPU-minutes."]}}